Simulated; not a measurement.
{"formula": "Nb2MoSe4S2", "space_group": "R3m", "property": "magnetic ground state among collinear orders", "method": {"name": "r²SCAN+rVV10", "program": "dft", "known_error": "On metals with no moment on V to Ni or in an f shell in our tests, it told rightly whether a magnet has a net moment or is an antiferromagnet in 4 of 7, gave moments to 7 of 18 that have no magnetic order, and made weak magnets' moments several times too large. Its competing phases and elements may have used any of our builds. Put on one zero, their energies agreed within 0.13 meV per atom in nine of ten, but about one magnetic run in fifty ended in another state."}, "notes": ["The moments are spins alone, and a site's is that within a sphere whose radius is about 0.4 of its atom's shortest bond.", "A label such as Nb2 counts that element's sites, in the structure's order."], "caution": "Some of these results are doubtful; see the notes after them.", "values": {"magnetic_order": "antiferromagnetic", "kind_of_order_is_decided_in_this_method": true, "net_moment_μB_per_formula_unit": 0.0, "site_moments_μB": {"Nb2": [0.48, -0.48, 0.15, -0.15], "Nb1": [0.49, -0.49, 0.16, -0.16]}}, "structure": {"cell": {"a": 3.364, "c": 57.467}, "sites": [["Nb", "3a", 0, 0, 0], ["Nb", "3a", 0, 0, 0.2187], ["Mo", "3a", 0, 0, 0.4433], ["Se", "3a", 0, 0, 0.3037], ["Se", "3a", 0, 0, 0.363], ["Se", "3a", 0, 0, 0.8557], ["Se", "3a", 0, 0, 0.915], ["S", "3a", 0, 0, 0.0839], ["S", "3a", 0, 0, 0.1361]], "relaxed_in": "r²SCAN+rVV10", "starting_structure": "a calculated one from the Alexandria database"}, "ground_state": {"method": "r²SCAN+rVV10", "program": "dft", "energy_above_hull_meV_per_atom": 53}, "notes_on_the_results": {"notes": ["By their coarse meshes of k-points, the list's energies can be several meV off.", "The runs in the list of orders had another structure, spin state or filling of the orbitals than the ground state, so their energies don't measure the coupling of its spins.", "The crystal's relaxation began in space group P3m1 with 9 atoms in the primitive cell, and didn't keep that symmetry.", "Spins are parallel out to 3.37 Å, and opposed in all of the Nb1–Nb1 pairs at 5.82 Å and in all of the Nb2–Nb2 pairs at 5.82 Å. That leaves out the Nb atoms with smaller moments. The spins form (0 1 −1) layers 2.3 to 3.5 Å apart, two up and two down. DFT often gives a metal weak moments that the real one lacks, so this one's may not be real.", "This is the lowest state found from 25 collinear starts. The list's distances and energies, per magnetic atom, are from rougher runs with fewer k-points, on one structure from earlier in the search, far from the final one. The order that ends lowest has 1/3 of Nb2–Nb2 at 3.36 Å, 1/3 of Nb1–Nb1 at 3.36 Å, 1/6 of Nb1–Nb2 at 6.90 Å and 1/3 at 12.78 Å opposed. With the two compared states relaxed and with the full k-points, this state lies 12.5 meV per magnetic atom below parallel spins. The list leaves out further states, from +2.0 up. The atoms that count as magnetic here are half of the Nb.", "Parallel spins gain 89 meV per magnetic atom by a distortion that changes the crystal's symmetry, to which an opposed order led, and the comparison allows for that.", "The ground state's bands, in r²SCAN+rVV10, touch or overlap only slightly, and that functional can close a real gap."]}}